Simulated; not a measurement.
{"material": "amorphous Si₃N₄", "defect": "Zn in place of Si", "method": "These results are calculated by density functional theory, in the hybrid HSE06 unless a key names another functional. The film is modelled by 6 periodic cells, with no surface, which were chosen from 32 for a low energy, a wide gap and few dangling bonds. First learned NEP potentials quenched them from the melt at about 20 K/ps and a chosen density, with springs against gas molecules, and the learned PET-MAD-S 1.6 annealed those. r²SCAN then aged each by keeping whichever of over 100 local disturbances lowered it, and r²SCAN+rVV10 relaxed it to zero stress. Plain r²SCAN then relaxed its atoms once more. Each site is a random Si atom of a cell. The film only relaxes about the defect, and isn't melted or annealed with it, so an impurity that was there during growth may be bonded otherwise. Our plane-wave PAW DFT code relaxed each charge at fixed volume and spin, first in r²SCAN (500 eV) from distorted starts and from the neighbouring charges' structures, and then in HSE06 (450 eV) from the best of those, at Γ. Spin–orbit coupling and zero-point motion are left out. Charged cells have Kumagai and Oba's correction, and vertical levels that of Gake et al., both in our own code, with the film's dielectric constants from perturbation theory in r²SCAN, at Γ in one to three of its cells.", "known_error": "In our tests, mostly on vacancies, H and main-group guests in oxides and nitrides, a site's thermodynamic level in HSE06 moved by 0.05 eV in VASP at the same structures (root mean square), by 0.2 in a cell four times as large, and by 0.2 with 60% more starts, which moved a mean of six sites by 0.1. Most hardly moved, and a few by 1 eV or more. Those starts moved HSE06's vertical levels by 0.4 eV, and formation energies in both HSE06 and r²SCAN by 0.2, apart from two sites in Si₃N₄. Where we compared them, HSE06's gaps of such cells lay from about 1.5 eV under measured ones (SiO₂ and AlN) to about 1 over (Nb₂O₅), so whether a level near an edge is in a real film's gap isn't settled.", "check_against_measurements": "We found no measured level of an identified defect in an amorphous nitride. In HSE06, eleven vertical levels in amorphous oxides were 0.9 eV from measured absorption, photoemission and detrapping energies (root mean square), which misses our bar of 0.6, though an absorption also has the attraction that these leave out. The error in a change was 1.2 eV, against 2.1 for predicting none. HSE06's thermodynamic levels in two silicate glasses failed against redox potentials in melts: under 80% of pairs were in order, and changes were worse than predicting none. A melt compensates each charge and these cells don't, and the errors follow the defect's charge, by about 1 eV for each unit.", "definitions": "A level is the Fermi level at which two relaxed charges are equal in energy, whatever barrier lies between them. A vertical level keeps the atoms of its first charge, and has no attraction between electron and hole. Each method's edges are its own highest filled and lowest empty levels of the same cell with nothing added. They can be tail states, and they and the film's own traps can lie on the miscoordinated atoms that a fast quench leaves. U is the level at which a charge gains an electron less that at which it loses one. It is given only at sites where every carrier is on or beside the defect, and the spin on the Zn changes in both steps with no bond between anions made or broken, so its mean needn't be the difference of the mean levels. A carrier counts as spread if under about half of it lies in a sphere of 15 atoms' volume. So small a cell can't hold a shallow, hydrogen-like state. A state with no unpaired electron is spin-restricted. Each method has its own state of each charge, which is the lowest that it found, except that one with a spread carrier has to be 0.7 eV lower to count, and one with a carrier trapped elsewhere 0.5 eV. Charges that weren't tried can be lower, as the film itself can trap further carriers. A bond is any contact within 0.45 Å of the covalent radii's sum that no third atom bridges at over 80°. Formation energies have the Fermi level at the method's own valence edge, and exchange atoms with hcp Zn and Si. They leave out what the glass itself gained, where undoing the defect shows a gain. If the Zn held all the change, its formal valence would be the charge plus 4. An atom's spin or share is that in its Voronoi cell.", "charges_tried": ["0", "−1", "−2"], "site": "2 of 6", "place_angstrom": [1.14, 0.17, 8.07], "bonds_of_the_Si_that_was_there_in_r2scan": "N at 1.71, N at 1.73, N at 1.74, N at 1.78 Å", "the_host_cells_atoms_by_number_of_bonds_in_r2scan": {"N": {"2": 1, "3": 60, "4": 3}, "Si": {"4": 46, "5": 2}}, "structure_before_relaxing_made_from_the_r2scan_host": {"lattice_angstrom": [[10.619, -0.158, -0.106], [-0.158, 10.69, -0.141], [-0.106, -0.141, 10.479]], "positions_angstrom": {"N1": [0.55, 4.46, 7.62], "N2": [4.6, 6.64, 1.6], "N3": [0.06, 0.04, 9.48], "N4": [8.17, 7.61, 5.54], "N5": [5.01, 1.41, 7.91], "N6": [9.99, 6.92, 7.73], "N7": [3.79, 0.19, 2.84], "N8": [1.54, 6.43, 2.78], "N9": [5.34, 2.45, 2.53], "N10": [9.63, 4.79, 9.61], "N11": [8.57, 9.39, 0.23], "N12": [2.85, 2.61, 3.83], "N13": [8.96, 4.4, 1.33], "N14": [6.06, 8.9, 1.23], "N15": [9.39, 5.34, 3.94], "N16": [0.97, 1.73, 7.36], "N17": [8.9, 1.53, 7.37], "N18": [7.3, 2.91, 9.3], "N19": [1.65, 4.62, 5.12], "N20": [2.07, 8.1, 8.61], "N21": [0.48, 9.07, 1.73], "N22": [0.34, 3.34, 2.8], "N23": [2.88, 5.61, 7.9], "N24": [4.03, 3.67, 6.18], "N25": [1.42, 6.94, 6.08], "N26": [4.28, 9.87, 5.14], "N27": [3.47, 9.45, 0.34], "N28": [5.15, 1.53, 4.97], "N29": [1.36, 10.52, 4.1], "N30": [-0.05, 8.21, 4.43], "N31": [8.09, 2.64, 3.16], "N32": [10.11, 2.69, 4.92], "N33": [9.4, 1.93, 0.3], "N34": [3.03, 3.09, 8.62], "N35": [6.72, 2.96, 6.47], "N36": [8.3, 8.12, 2.8], "N37": [1.63, 1.11, 1.49], "N38": [6.93, 7.29, 7.66], "N39": [3.98, 5.3, 3.74], "N40": [2.85, 8.22, 4.15], "N41": [4.43, 7.19, 9.51], "N42": [4.89, 9.41, 8.45], "N43": [5.58, 4.73, 8.1], "N44": [5.77, 7.71, 4.06], "N45": [2.2, 6.57, 0.4], "N46": [4.1, 1.62, 0.25], "N47": [9.72, 0.06, 5.54], "N48": [6.36, 5.55, 5.37], "N49": [7.35, 0.08, 9.34], "N50": [6.81, -0.2, 6.52], "N51": [6.74, 5.3, 2.7], "N52": [0.83, 9.57, 6.78], "N53": [9.88, 0.44, 2.74], "N54": [7.0, 0.95, 1.13], "N55": [2.98, 3.95, 1.55], "N56": [4.83, 7.48, 6.45], "N57": [7.17, 5.92, -0.07], "N58": [9.87, 6.99, 0.83], "N59": [8.34, 4.55, 7.32], "N60": [5.41, 4.22, 0.36], "N61": [8.78, 9.35, 7.65], "N62": [2.68, 0.18, 8.81], "N63": [6.59, 10.54, 3.47], "N64": [0.72, 2.88, 10.04], "Si65": [0.19, 9.79, 5.16], "Si66": [4.62, 8.1, 0.63], "Si67": [0.58, 10.62, 2.52], "Si68": [3.36, 0.32, 1.18], "Si69": [1.91, 2.86, 2.38], "Si70": [5.16, 2.37, 6.41], "Si71": [6.01, 0.01, 8.06], "Si72": [3.22, 4.07, 4.69], "Si73": [8.54, 7.73, 7.23], "Si74": [5.89, 0.03, 5.09], "Si75": [6.84, 1.52, 2.72], "Si76": [4.31, 8.19, 5.04], "Si77": [7.69, 1.59, 10.31], "Si78": [8.51, -0.06, 6.72], "Si79": [5.98, 5.63, 1.19], "Si80": [5.6, 5.83, 3.87], "Si81": [3.21, 9.35, 9.07], "Si82": [0.13, 4.29, 4.31], "Si83": [1.45, 7.29, 4.33], "Si84": [6.7, 8.83, 2.92], "Si85": [3.69, 1.57, 9.02], "Si86": [9.71, 1.98, 3.33], "Si87": [8.93, 9.93, 9.21], "Si88": [9.95, 3.58, 0.15], "Si89": [8.23, 4.39, 2.87], "Si90": [1.65, 5.39, 6.66], "Si91": [4.47, 3.08, 1.15], "Si92": [3.94, 4.32, 7.79], "Si93": [1.3, 3.11, 8.44], "Si94": [10.22, 1.64, 6.21], "Si95": [6.99, 10.07, 0.37], "Si96": [4.25, 1.71, 3.57], "Si97": [9.39, 8.5, 1.46], "Si98": [3.05, 5.73, 2.02], "Si99": [9.09, 7.19, 4.14], "Si100": [6.51, 7.19, 5.89], "Si101": [0.37, 1.46, 0.15], "Si102": [8.85, 5.76, 0.32], "Si103": [7.93, 2.86, 7.65], "Si104": [2.77, 6.66, 9.3], "Si105": [0.94, 7.31, 1.36], "Si106": [5.31, 7.75, 8.09], "Si107": [6.71, 4.64, 6.7], "Si108": [2.96, 9.94, 4.0], "Si109": [6.38, 4.36, 9.57], "Si110": [0.9, 7.96, 7.35], "Si111": [9.78, 5.19, 8.0], "Zn112": [1.14, 0.17, 8.07]}}, "gap_in_hse06_ev": 4.48, "gap_in_r2scan_ev": 3.59, "levels": [{"charges": "0/−1", "above_valence_edge_in_hse06_ev": 0.79, "below_conduction_edge_in_hse06_ev": 3.68, "above_valence_edge_in_r2scan_ev": 0.18, "notes_on_hse06": ["Here a carrier lies mainly on the film's atoms beyond the defect's first neighbours at charge 0, in a trap that the film has anyway or that the defect made."]}, {"charges": "−1/−2", "above_valence_edge_in_hse06_ev": 0.86, "below_conduction_edge_in_hse06_ev": 3.62, "above_valence_edge_in_r2scan_ev": 0.48, "notes_on_hse06": ["Here the spin changes on the atoms beside the Zn, and hardly on the Zn itself."]}], "vertical_levels": [{"from_charge": "−1", "to_charge": "−2", "above_valence_edge_in_hse06_ev": 1.77, "below_conduction_edge_in_hse06_ev": 2.71}], "states_in_hse06": [{"charge": "0", "unpaired_electrons": 2, "carriers": "some trapped elsewhere in the film", "lowest_of_the_charges_tried_at_fermi_levels": "below 0.79 eV", "formation_energy_in_r2scan_ev": 5.94, "bonds_of_the_added_Zn": "N at 1.89, N at 1.91, N at 1.97, N at 1.98 Å", "atoms_with_most_spin": [{"atom": "N16", "spin": 0.76, "from_the_added_atom_angstrom": 2.0, "bonds": "Si at 1.72, Si at 1.78, Zn at 1.98 Å"}, {"atom": "N53", "spin": 0.73, "from_the_added_atom_angstrom": 5.5, "bonds": "Si at 1.71, Si at 1.73 Å"}, {"atom": "N17", "spin": 0.12, "from_the_added_atom_angstrom": 3.2, "bonds": "Si at 1.70, Si at 1.74, Si at 1.77 Å"}], "other_minima": [{"uncorrected_energy_over_this_in_hse06_ev": 0.18, "unpaired_electrons": 2}, {"uncorrected_energy_over_this_in_hse06_ev": 0.28, "unpaired_electrons": 2}, {"uncorrected_energy_over_this_in_hse06_ev": 0.89, "unpaired_electrons": 0}], "unpaired_electrons_tried_in_either_method": [0, 2], "starts": {"HSE06": 5, "r²SCAN": 17}, "largest_force_ev_per_angstrom": 0.017, "relaxed_positions_of_atoms_that_moved_over_0.15_angstrom": {"N3": [-0.06, 0.02, 9.65], "N16": [0.86, 1.93, 7.34], "N33": [9.42, 1.94, 0.5], "N52": [0.82, 9.44, 6.6], "N62": [2.75, 0.21, 8.99]}}, {"charge": "−1", "unpaired_electrons": 1, "carriers": "on or beside the defect", "lowest_of_the_charges_tried_at_fermi_levels": "above 0.79 eV and below 0.86 eV", "formation_energy_in_r2scan_ev": 6.12, "correction_included_in_hse06_ev": 0.2, "bonds_of_the_added_Zn": "N at 1.90, N at 1.94, N at 1.94, N at 1.99 Å", "atoms_with_most_spin": [{"atom": "N52", "spin": 0.68, "from_the_added_atom_angstrom": 1.9, "bonds": "Si at 1.72, Si at 1.74, Zn at 1.94 Å"}, {"atom": "N47", "spin": 0.13, "from_the_added_atom_angstrom": 3.1, "bonds": "Si at 1.71, Si at 1.72, Si at 1.83 Å"}], "other_minima": [{"uncorrected_energy_over_this_in_hse06_ev": -0.32, "unpaired_electrons": 1, "carriers": "some trapped elsewhere in the film"}, {"uncorrected_energy_over_this_in_hse06_ev": 0.2, "unpaired_electrons": 1}], "unpaired_electrons_tried_in_either_method": [1], "starts": {"HSE06": 3, "r²SCAN": 9}, "largest_force_ev_per_angstrom": 0.02, "relaxed_positions_of_atoms_that_moved_over_0.15_angstrom": {"N3": [-0.03, 0.01, 9.66], "N16": [1.02, 1.97, 7.24], "N52": [0.72, 9.46, 6.63], "N62": [2.76, 0.23, 9.02], "Si65": [0.15, 9.76, 5.01]}}, {"charge": "−2", "unpaired_electrons": 0, "lowest_of_the_charges_tried_at_fermi_levels": "above 0.86 eV", "formation_energy_in_r2scan_ev": 6.6, "correction_included_in_hse06_ev": 0.82, "bonds_of_the_added_Zn": "N at 1.91, N at 1.94, N at 1.95, N at 2.01 Å", "unpaired_electrons_tried_in_either_method": [0], "starts": {"HSE06": 1, "r²SCAN": 6}, "largest_force_ev_per_angstrom": 0.036, "relaxed_positions_of_atoms_that_moved_over_0.15_angstrom": {"N3": [-0.04, 0.01, 9.67], "N16": [1.0, 1.96, 7.25], "N52": [0.86, 9.44, 6.6], "N62": [2.74, 0.22, 9.06]}}]}